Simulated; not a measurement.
{"formula": "Sr3Al2As4", "space_group": "C2/c", "property": "point defect", "of": {"defect": "interstitial Al"}, "method": {"name": "HSE06 supercell at one k-point, with the atoms held where r²SCAN+rVV10 left them after a search in PBEsol, and corrected for its size", "program": "VASP 6.6.1, with our DFT code for the band gap and the permittivities, and pydefect 0.10.1 for the correction", "known_error": "This sort of defect wasn't checked systematically, but donors' levels deeper than 0.1 eV were 0.3 eV from measured ones on average, and anion vacancies' 0.5 eV."}, "notes": ["Charges from +3 to −3 were calculated, in a supercell of 54 atoms whose images lie 10.4 Å apart. There, at one mean-value k-point, away from Γ, VASP relaxed 19 defect structures with PBEsol, and then, with r²SCAN+rVV10, the best at each charge that the defect held. A relaxation stops, often at its first step in the second functional, once it is predicted to gain under 4 meV more in the first or 8 meV in the second, and that gain is counted. One that runs out of steps may have up to 50 meV left. The size correction (after Kumagai and Oba) uses a static permittivity of 13.6 to 17.4 by axis.", "Each charge's spin was chosen at a k-point that splits degenerate levels, and in PBEsol unless another came close there, so a higher one may be the true one. Only its likeliest places were calculated, so a lower one may have been missed. Only the nearest neighbours are listed, so longer bonds may be left out.", "The remaining notes are on the crystal's structure and ground state.", "The gap in r²SCAN+rVV10 is typically 20 to 30% too narrow, by our tests."], "caution": "Some of these results are doubtful; see the notes after them.", "structure": {"cell": {"a": 13.5, "b": 10.442, "c": 6.806, "beta": 90.48}, "sites": [["Sr", "4e", 0, 0.0982, 0.25], ["Sr", "8f", 0.1221, 0.3704, 0.5381], ["Al", "8f", 0.205, 0.1234, 0.9189], ["As", "8f", 0.116, 0.3245, 0.0245], ["As", "8f", 0.159, 0.0822, 0.5741]], "relaxed_in": "r²SCAN+rVV10", "starting_structure": "a calculated one from the Materials Project"}, "values": {"host_band_gap_eV": 1.78, "stable_charges": null, "transition_levels": [{"charges": "+3/+2", "above_valence_band_eV": 0.86, "below_conduction_band_eV": 0.91}, {"charges": "+2/+1", "above_valence_band_eV": 0.9, "below_conduction_band_eV": 0.88}, {"charges": "+1/0", "above_valence_band_eV": 1.32, "below_conduction_band_eV": 0.46}, {"charges": "0/-2", "above_valence_band_eV": null, "below_conduction_band_eV": null}]}, "ground_state": {"method": "r²SCAN+rVV10", "program": "our DFT code", "energy_above_hull_meV_per_atom": 0, "magnetic_order": "none"}, "notes_on_the_results": {"notes": ["VASP then ran HSE06 on seven of the defect's structures and on the perfect cell, with the atoms held. Those are the states that were stable in r²SCAN or might become so, and the hybrid hasn't tested any other charge. The valence-band top is the perfect cell's highest level, moved by r²SCAN's step from its k-point to the true top, and the gap of 1.8 eV is HSE06's by our DFT code.", "The study in r²SCAN has these doubts. The closed shell at a charge of −1 came out unstable beside a stable open one, from whose structure it wasn't started. So a lower form or spin of it may have been missed, and its energy and levels aren't settled. The hybrid ran only on its structures, so a level beside a charge of −1 isn't settled here either.", "As the Fermi level rises through the gap, the defect's charge seems to go from +3 to +2, then +1, then 0, then −2. (+3/+2) lies 0.86 eV above the valence-band top and 0.91 eV below the conduction-band bottom. (+2/+1) lies 0.90 eV above the valence-band top and 0.88 eV below the conduction-band bottom. (+1/0) lies 1.32 eV above the valence-band top and 0.46 eV below the conduction-band bottom. (0/−2) isn't settled, and came out 1.45 eV above the valence-band top and 0.33 eV below the conduction-band bottom. It takes more than one electron at once (negative U), and there the charge −1 lies 0.11 eV higher.", "Counting from the valence-band top, the study from r²SCAN+rVV10's energies, in the same gap, has (+3/+2) at 0.79 eV; (+2/+1) at 0.92 eV; (+1/0) at 1.21 eV; (0/−2) at 1.39 eV. Not all of that study's levels are settled.", "At a charge of +3, it has 4 As at 2.50 to 2.57 Å. At a charge of +2, with one unpaired electron, it has 4 As at 2.55 to 2.66 Å. At a charge of +1, it has 4 As at 2.65 to 2.76 Å, 3 Sr at 3.09 to 3.21 Å and 2 Al at 3.09 to 3.18 Å. At a charge of 0, with one unpaired electron, it has 4 As at 2.64 to 3.11 Å, 1 Al at 2.84 Å and 3 Sr at 3.04 to 3.16 Å. At a charge of −2, with one unpaired electron and 38% of the atoms' spin on one Al and one As, it has 1 As at 2.42 Å and 2 Al at 2.57 to 2.61 Å, and one As atom has moved 1.7 Å away from it.", "The charge +2 is stable by only 0.02 eV, which is within this method's error, so it may not be stable at all."]}, "run_times": {"this_property": ["Our DFT code, r²SCAN single point (18 atoms, 24 k-points): 7 s on 4 vCPUs (AMD EPYC).", "Our DFT code, r²SCAN single point (18 atoms, 90 k-points): 14 s on 16 vCPUs (AMD EPYC).", "Our DFT code, r²SCAN single point with band energies (18 atoms, 24 k-points, bands at 64 k-points): 16 s on 16 vCPUs (AMD EPYC).", "Our DFT code, r²SCAN single point with band energies, 2 runs (18 atoms): 12 s (24 k-points, bands at 5 k-points) and 27 s (50 k-points, bands at 4 k-points) on 4 vCPUs (AMD EPYC).", "Our DFT code, HSE06 single point with band energies (18 atoms, 36 k-points, bands at 1 k-point): 2.2 min on 32 vCPUs (AMD EPYC).", "Our DFT code, r²SCAN DFPT Γ-point phonons, permittivity and Born charges with their ground state (18 atoms, 30 k-points, further k-points of its own for the field's response): 7.4 min on 16 vCPUs (Intel Xeon).", "pydefect, finite-size charge corrections, 31 runs: 2 to 4 s each on 4 vCPUs, summing to 68 s.", "Its runs, timed or not, include those on the perfect crystal, and the semilocal search for the defect's structures."]}}